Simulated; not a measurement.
{"formula": "CaAgP", "space_group": "P-62m", "property": "point defect", "of": {"defect": "Ca vacancy"}, "method": {"name": "HSE06 supercell at one k-point, with the atoms held where r²SCAN left them after a search in PBEsol, and corrected for its size", "program": "VASP 6.6.1, with our DFT code for the band gap and the permittivities, and pydefect 0.10.1 for the correction", "known_error": "This sort of defect wasn't checked systematically, but donors' levels deeper than 0.1 eV were 0.3 eV from measured ones on average, and anion vacancies' 0.5 eV; those tests had no host whose gap r²SCAN closes."}, "notes": ["Charges from +2 to −2 were calculated, in a supercell of 54 atoms whose images lie 10.9 Å apart. There, at one mean-value k-point, away from Γ, VASP relaxed 15 defect structures with PBEsol, and then, with r²SCAN, the best at each charge that the defect held. A relaxation stops, often at its first step in the second functional, once it is predicted to gain under 4 meV more in the first or 8 meV in the second, and that gain is counted. One that runs out of steps may have up to 50 meV left. The size correction (after Kumagai and Oba) uses a static permittivity of 18 to 25 by axis, from our DFT code's perturbation theory with r²SCAN. That functional gives this crystal next to no gap, so the permittivity is a rough one, from a coarse k-mesh that avoids the points of high symmetry.", "At a charge of 0 or above, the vacancy's holes can bond the anions around it in many ways. So further starting structures brought those anions together, or moved one towards the empty site. The most promising new structures, if any, were also relaxed in r²SCAN, and count where it finds them clearly lower. A still lower one isn't ruled out."], "caution": "Some of these results are doubtful; see the notes after them.", "structure": {"cell": {"a": 7.031, "c": 4.184}, "sites": [["Ca", "3f", 0.4119, 0, 0], ["Ag", "3g", 0.7482, 0, 0.5], ["P", "1a", 0, 0, 0], ["P", "2d", "1/3", "2/3", 0.5]], "relaxed_in": "r²SCAN", "starting_structure": "a measured one from the Crystallography Open Database"}, "values": {"host_band_gap_eV": 0.15, "stable_charges": [0, -1, -2], "transition_levels": [{"charges": "0/-1", "above_valence_band_eV": 0.02, "below_conduction_band_eV": 0.13, "kind": "shallow acceptor"}, {"charges": "-1/-2", "above_valence_band_eV": 0.09, "below_conduction_band_eV": 0.06, "kind": "shallow acceptor"}]}, "ground_state": {"method": "r²SCAN", "program": "our DFT code", "energy_above_hull_meV_per_atom": 0, "magnetic_order": "none"}, "notes_on_the_results": {"notes": ["VASP then ran HSE06 on two of the defect's structures and on the perfect cell, with the atoms held. Those are the states that were stable in r²SCAN or might become so, and the hybrid hasn't tested any other charge. The valence-band top is the perfect cell's highest level, moved by r²SCAN's step from its k-point to the true top, and the gap of 0.2 eV is HSE06's by our DFT code.", "As the Fermi level rises through the gap, the defect's charge goes from 0 to −1, then −2. (0/−1) is shallow: no deeper state of its hole was found, and a hydrogen-like model with a calculated band mass of 0.68 free-electron masses binds it by roughly 0.023 eV. (−1/−2) is shallow: no deeper state of its hole was found, and a hydrogen-like model with a calculated band mass of 0.68 free-electron masses binds it by roughly 0.092 eV. No positive state was found to be stable in the gap.", "Counting from the valence-band top, the study from r²SCAN's energies, in the same gap, has (0/−1) shallow, about 0.023 eV from the valence-band top by a hydrogen-like model; (−1/−2) shallow, about 0.092 eV from the valence-band top by a hydrogen-like model.", "At a charge of −2, its 5 nearest P (at first 2.90 to 2.98 Å away) move about 0.05 Å outwards, and its 6 nearest Ag (at first 3.16 to 3.28 Å away) move about 0.1 Å inwards.", "In HSE06 some of the charge is in a band at a charge of −1, so that state is left out.", "These further numbers aren't settled. A state at a charge of −1 isn't counted, since some of the charge is in a band. If it is counted, then by HSE06's own states, at −1 and −2, (−1/−2) lies 0.13 eV inside the valence band. The energy of so spread a hole depends on the cell. At its one k-point, the perfect crystal's highest filled level lies 0.55 eV below the valence-band top, and the hole gains up to 0.12 eV by exchange with itself.", "With so narrow a gap in r²SCAN the bands are far from parabolic, so the band mass is rough, and so is a shallow level's depth.", "A shallow level's depth isn't the hybrid's own, since the model takes its mass and permittivity from the study in r²SCAN. The level (−1/−2) lies so near the conduction-band bottom that the charge −2 may not be stable.", "In r²SCAN the crystal's bands meet or nearly do, so its step to the valence-band top is rough.", "The remaining notes are on the crystal's structure and ground state.", "The ground state's bands, in r²SCAN, touch or overlap only slightly, and that functional can close a real gap."]}, "run_times": {"this_property": ["Our DFT code, r²SCAN single point (9 atoms, 96 k-points): 9 s on 4 vCPUs (AMD EPYC).", "Our DFT code, HSE06 single point with band energies, 3 runs (9 atoms, 112 k-points): from 54 s (bands at 1 k-point) to 71 s (bands at 3 k-points) on 16 vCPUs (AMD EPYC), summing to 3.1 min.", "Our DFT code, r²SCAN single point with band energies (9 atoms, 112 k-points, bands at 4 k-points): 10 s on 4 vCPUs (AMD EPYC).", "Our DFT code, r²SCAN DFPT permittivity and Born charges with their ground state (9 atoms, 54 k-points): 4.7 min on 4 vCPUs (AMD EPYC).", "Our DFT code, r²SCAN DFPT Γ-point phonons with their ground state (9 atoms, 54 k-points): 16 min on 4 vCPUs (AMD EPYC).", "pydefect, finite-size charge corrections, 13 runs: 2 to 3 s each on 4 vCPUs (AMD EPYC), summing to 27 s.", "Its runs, timed or not, include those on the perfect crystal, and the semilocal search for the defect's structures."]}}